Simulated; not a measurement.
{"formula": "Nb2Si2O8(SO4)", "space_group": "Cc", "property": "second-order optical susceptibility", "method": {"name": "r²SCAN perturbation theory to third order, for the electrons at low frequency with the ions held", "program": "The DFT code, with our own scripts for the figures over directions", "known_error": "In our tests on 17 crystals with gaps over 1.5 eV in r²SCAN, a main entry was typically 15% from the one measured with infrared light and at worst 3 times it, in NaNO₂, and small entries were far rougher."}, "notes": ["The response has local fields but no excitons, and keeps r²SCAN's own gap, which is about 3.7 eV on its k-mesh, though a mesh can miss the band edges.", "d is half of χ⁽²⁾, in Voigt's notation with x along a, y along b and z normal to both. Symmetry, and Kleinman's at low frequency, gives the entries that aren't listed, and all change sign in the inverted crystal.", "A powder's d is Kurtz and Perry's root mean square over orientations, which ignores phase matching. The largest d is a size, without its sign.", "Miller's ratio is the powder's d over the cube of the mean linear susceptibility.", "The remaining notes are on the crystal's structure and ground state.", "In a wide-gap oxide of Ti, V, Nb, Ta, Mo or W, the gap in r²SCAN is typically 0 to 15% below the measured edge of absorption, by our tests."], "structure": {"cell": {"a": 15.338, "b": 8.8, "c": 9.1, "beta": 125.23}, "sites": [["Nb", "4a", 0, 0.233, 0], ["Nb", "4a", 0.2248, 0.2521, 0.6648], ["Si", "4a", 0.1117, 0.0326, 0.8315], ["Si", "4a", 0.2487, 0.3897, 0.3346], ["S", "4a", 0.4676, 0.1054, 0.8338], ["O", "4a", 0.0338, 0.1399, 0.8559], ["O", "4a", 0.031, 0.0678, 0.1514], ["O", "4a", 0.0646, 0.3324, 0.4955], ["O", "4a", 0.1374, 0.3239, 0.1627], ["O", "4a", 0.1803, 0.0788, 0.5012], ["O", "4a", 0.1839, 0.1389, 0.7979], ["O", "4a", 0.2534, 0.3614, 0.5148], ["O", "4a", 0.2533, 0.4292, 0.8053], ["O", "4a", 0.3495, 0.3054, 0.3564], ["O", "4a", 0.3775, 0.18, 0.8263], ["O", "4a", 0.4591, 0.0585, 0.3513], ["O", "4a", 0.4604, 0.1354, 0.6701]], "relaxed_in": "r²SCAN", "starting_structure": "a calculated one from the Materials Project"}, "values": {"powder_d_pm_per_V": 0.47, "largest_d_with_pump_and_harmonic_polarised_alike_pm_per_V": 0.98, "light_polarised_for_that_d": "along c", "d_pm_per_V": {"d13": 0.68, "d33": -0.23, "d12": -0.09, "d32": -0.09, "d31": -0.07, "d11": 0.06}, "refractive_indices_for_light_polarised": {"at θ = 12° from z and φ = 0° from x": 1.756, "along b": 1.791, "at θ = 78° from z and φ = 180° from x": 1.795}, "miller_ratio_pm_per_V": 0.046}, "ground_state": {"method": "r²SCAN", "program": "dft", "energy_above_hull_meV_per_atom": 0, "magnetic_order": "none"}, "run_times": {"this_property": ["r²SCAN DFPT Raman tensors and χ⁽²⁾ with their ground state (34 atoms, 2×2×2 k-mesh, further k-points of its own for the field's response): 2.6 min on 16 vCPUs (Intel Xeon)."]}}